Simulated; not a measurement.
{"formula": "CaF2", "space_group": "Fm-3m", "property": "a dopant's or impurity's charge states, levels and formation energy", "of": {"defect": "As on F's site"}, "series": ["Guests on F's site in CaF2 (Fm-3m)", "As on F's site in different crystals"], "results": {"r²SCAN": {"method": {"name": "r²SCAN supercell at one k-point, searched from several starting structures in PBEsol, corrected for its size, and set against HSE06's band edges, with the energies of the states that are stable or nearly so from a larger supercell of 117 atoms", "program": "VASP 6.6.1 for the supercells and the alignment of the band edges, and our DFT code for the host's permittivities, gap in HSE06 and competing phases, with our own scripts for the search, the relaxations and the size correction", "known_error": "As it's run here, against 16 measured levels of s and p elements on a site (12 in Si or Ge), this method was 0.09 eV off on average, or 7% of the gap (34% at worst), where guessing mid-gap is 31% off. That passed our mark. It gave no value for 2 more. The tests of the method as it's run here weren't blind: the calculation, and our rules for which values count, were refined after results on those cases had been seen, though nothing was fitted to them. Formation energies were checked only for 8 interstitial 3d metals in Si, and were 0.43 eV (16%) from measured ones on average, and mostly too low.", "formation_energies": "They are VASP's, all lowered by 0.22 eV, which is our DFT code's difference from it on single points at a charge of +2, each with its own elements. That is because VASP's PAW files here are lighter. At a charge of +4 the shifted energy still lies about 0.10 eV above our DFT code's."}, "values": {"host_band_gap_in_HSE06_eV": 9.44, "stable_charges": [4, 3, 2, 1, 0, -1, -2], "further_charges_may_be_stable": true, "transition_levels": [{"charges": "+4/+3", "above_valence_band_eV": 3.58, "below_conduction_band_eV": 5.86}, {"charges": "+3/+2", "above_valence_band_eV": 3.9, "below_conduction_band_eV": 5.55}, {"charges": "+2/+1", "above_valence_band_eV": 5.07, "below_conduction_band_eV": 4.38}, {"charges": "+1/0", "above_valence_band_eV": 5.46, "below_conduction_band_eV": 3.99}, {"charges": "0/-1", "above_valence_band_eV": 6.0, "below_conduction_band_eV": 3.44}, {"charges": "-1/-2", "above_valence_band_eV": 6.93, "below_conduction_band_eV": 2.51}], "formation_energy_with_fermi_level_at_valence_band_top_eV": {"+4": -12.12, "+3": -8.54, "+2": -4.64, "+1": 0.42, "0": 5.88, "-1": 11.89, "-2": 18.82}, "formation_energy_with_fermi_level_in_mid_gap_eV": 4.8, "growth_for_these_energies": {"favours_the_defect": "most", "chemical_potentials_from_elements_at_0_K_eV": {"As": -0.06, "F": -5.12}, "in_equilibrium_with": ["solid CaAs₃ from the Materials Project", "solid CaAs from the Materials Project"]}, "unpaired_electrons": {"+4": 0, "+3": 1, "+2": 0, "+1": 1, "0": 0, "-1": 1, "-2": 0}, "capture_of_a_carrier": {"charge_before": 1, "captures": "hole", "zero_phonon_line_eV": 5.07, "relaxation_energy_eV": 2.65, "mean_phonon_energy_meV": 36, "huang_rhys_factor": null, "classical_barrier_to_nonradiative_capture_eV": 0.55, "emission_peak_if_radiative_eV": 2.42, "emission_width_at_300_K_eV": 0.94}}, "bader_charges": {"method": "Bader's partition of r²SCAN's density in our DFT code, on VASP's structures and spins, in units of e. They are usually much smaller than formal charges.", "by_the_cell's_charge": {"+4": {"guest": 2.1, "atom_that_it_replaces": -0.85, "nearest_neighbours": [{"element": "F", "count": 4, "mean_charge": -0.75, "in_the_perfect_crystal": -0.85}]}, "+3": {"guest": 1.42, "atom_that_it_replaces": -0.85, "nearest_neighbours": [{"element": "F", "count": 3, "mean_charge": -0.76, "in_the_perfect_crystal": -0.85}]}, "+2": {"guest": 0.73, "atom_that_it_replaces": -0.85, "nearest_neighbours": [{"element": "F", "count": 3, "mean_charge": -0.78, "in_the_perfect_crystal": -0.85}]}, "+1": {"guest": 0.04, "atom_that_it_replaces": -0.85, "nearest_neighbours": [{"element": "F", "count": 3, "mean_charge": -0.81, "in_the_perfect_crystal": -0.85}]}, "0": {"guest": -0.6, "atom_that_it_replaces": -0.85, "nearest_neighbours": [{"element": "Ca", "count": 1, "mean_charge": 1.52, "in_the_perfect_crystal": 1.69}, {"element": "F", "count": 2, "mean_charge": -0.81, "in_the_perfect_crystal": -0.85}]}, "−1": {"guest": -1.25, "atom_that_it_replaces": -0.85, "nearest_neighbours": [{"element": "Ca", "count": 4, "mean_charge": 1.6, "in_the_perfect_crystal": 1.69}, {"element": "F", "count": 3, "mean_charge": -0.85, "in_the_perfect_crystal": -0.85}]}, "−2": {"guest": -1.92, "atom_that_it_replaces": -0.85, "nearest_neighbours": [{"element": "Ca", "count": 4, "mean_charge": 1.58, "in_the_perfect_crystal": 1.69}]}}}, "second_code": {"method": "Our DFT code repeated the stable states in r²SCAN as single points on VASP's structures and spins, with its own PAW files and its own energies of the elements. It then searched each for a lower electronic state, with the spin free and the atoms held. The structures, the band edges, any change in a larger supercell and any hydrogen-like estimate are taken from the first calculation, so those aren't checked.", "levels_above_valence_band": {"(+4/+3)": {"VASP_eV": 3.58, "dft_eV": 3.64, "difference_as_percent_of_the_gap": 0.6}, "(+3/+2)": {"VASP_eV": 3.9, "dft_eV": 3.94, "difference_as_percent_of_the_gap": 0.4}, "(+2/+1)": {"VASP_eV": 5.07, "dft_eV": 5.12, "difference_as_percent_of_the_gap": 0.5}, "(+1/0)": {"VASP_eV": 5.46, "dft_eV": 5.39, "difference_as_percent_of_the_gap": -0.7}, "(0/−1)": {"VASP_eV": 6.0, "dft_eV": 5.98, "difference_as_percent_of_the_gap": -0.2}, "(−1/−2)": {"VASP_eV": 6.93, "dft_eV": 6.92, "difference_as_percent_of_the_gap": -0.2}}, "formation_energy_from_the_elements_in_mid_gap": {"VASP_eV": 10.08, "dft_eV": 9.86, "difference_as_percent": -2.2}, "search_by_charge": {"+4": "It found no state more than 0.05 eV lower.", "+3": "It found no state more than 0.05 eV lower.", "+2": "It found no state more than 0.05 eV lower.", "+1": "It found no state more than 0.05 eV lower.", "0": "It found no state more than 0.05 eV lower.", "−1": "It found no state more than 0.05 eV lower.", "−2": "It found no state more than 0.05 eV lower."}}, "g0w0": {"method": "Our DFT code ran G₀W₀ from r²SCAN, without spin–orbit coupling, on the host's own cell, with a k-mesh of 4×4×4, and on the defect's closed shells, with the supercell's 60 sites and one k-point. A closed shell's quasiparticle gives the level with the atoms held, and our own code corrects that for the cell's size, taking its charge as a point. VASP's energy of the relaxation that follows is added where an electron leaves, and subtracted where one arrives. A level that takes several electrons at once is the mean of its steps. These levels weren't converged in the cell's size or checked against measurements, and a d or f level can depend strongly on the functional from which G₀W₀ starts.", "host's_gap_eV": 11.57, "levels": {"(+4/+3)": {"r²SCAN's_level_as_percent_of_HSE06's_gap": 38, "G₀W₀'s_level_above_its_valence_band_eV": 5.07, "as_percent_of_its_gap": 44, "steps": [{"from_charge": 4, "to_charge": 3, "G₀W₀'s_level_with_the_atoms_held_eV": 8.23, "r²SCAN's_relaxation_energy_eV": 2.98, "change_in_a_larger_supercell_eV": -0.18}]}, "(+3/+2)": {"r²SCAN's_level_as_percent_of_HSE06's_gap": 41, "G₀W₀'s_level_above_its_valence_band_eV": 5.2, "as_percent_of_its_gap": 45, "steps": [{"from_charge": 2, "to_charge": 3, "G₀W₀'s_level_with_the_atoms_held_eV": 3.64, "r²SCAN's_relaxation_energy_eV": 1.54, "change_in_a_larger_supercell_eV": 0.02}]}, "(+2/+1)": {"r²SCAN's_level_as_percent_of_HSE06's_gap": 54, "G₀W₀'s_level_above_its_valence_band_eV": 6.55, "as_percent_of_its_gap": 57, "steps": [{"from_charge": 2, "to_charge": 1, "G₀W₀'s_level_with_the_atoms_held_eV": 9.39, "r²SCAN's_relaxation_energy_eV": 2.77, "change_in_a_larger_supercell_eV": -0.08}]}, "(+1/0)": {"r²SCAN's_level_as_percent_of_HSE06's_gap": 58, "G₀W₀'s_level_above_its_valence_band_eV": 6.97, "as_percent_of_its_gap": 60, "steps": [{"from_charge": 0, "to_charge": 1, "G₀W₀'s_level_with_the_atoms_held_eV": 5.06, "r²SCAN's_relaxation_energy_eV": 1.86, "change_in_a_larger_supercell_eV": 0.05}]}, "(0/−1)": {"r²SCAN's_level_as_percent_of_HSE06's_gap": 64, "G₀W₀'s_level_above_its_valence_band_eV": 7.51, "as_percent_of_its_gap": 65, "steps": [{"from_charge": 0, "to_charge": -1, "G₀W₀'s_level_with_the_atoms_held_eV": 10.55, "r²SCAN's_relaxation_energy_eV": 3.07, "change_in_a_larger_supercell_eV": 0.03}]}, "(−1/−2)": {"r²SCAN's_level_as_percent_of_HSE06's_gap": 73, "G₀W₀'s_level_above_its_valence_band_eV": 8.58, "as_percent_of_its_gap": 74, "steps": [{"from_charge": -2, "to_charge": -1, "G₀W₀'s_level_with_the_atoms_held_eV": 7.18, "r²SCAN's_relaxation_energy_eV": 1.25, "change_in_a_larger_supercell_eV": 0.14}]}}}}, "HSE06": {"method": {"name": "HSE06 supercell at one k-point, with the atoms relaxed from where r²SCAN left them after a search in PBEsol, and corrected for its size, with r²SCAN's changes of energy in a larger supercell of 117 atoms", "program": "Our DFT code, after the semilocal runs in VASP 6.6.1, with our own scripts for the search, the relaxations and the size correction", "known_error": "As it's run here, against 18 measured levels of s and p elements on a site (13 in Si or Ge), this method was 0.08 eV off on average, or 9% of the gap (36% at worst), and mostly too high, where guessing mid-gap is 32% off. That passed our mark. The tests of the method as it's run here weren't blind: the calculation, and our rules for which values count, were refined after results on those cases had been seen, though nothing was fitted to them."}, "values": {"host_band_gap_eV": 9.44, "stable_charges": null, "transition_levels": [{"charges": "+6/+4", "above_valence_band_eV": null, "below_conduction_band_eV": null}, {"charges": "+4/+3", "above_valence_band_eV": 3.76, "below_conduction_band_eV": 5.68}, {"charges": "+3/+2", "above_valence_band_eV": 3.97, "below_conduction_band_eV": 5.47}, {"charges": "+2/+1", "above_valence_band_eV": 5.23, "below_conduction_band_eV": 4.22}, {"charges": "+1/0", "above_valence_band_eV": 5.44, "below_conduction_band_eV": 4.01}, {"charges": "0/-1", "above_valence_band_eV": 6.12, "below_conduction_band_eV": 3.32}, {"charges": "-1/-2", "above_valence_band_eV": 7.05, "below_conduction_band_eV": 2.39}], "capture_of_a_carrier": {"charge_before": 1, "captures": "hole", "zero_phonon_line_eV": 5.23, "relaxation_energy_eV": 2.78, "mean_phonon_energy_meV": 37, "huang_rhys_factor": null, "classical_barrier_to_nonradiative_capture_eV": 0.54, "emission_peak_if_radiative_eV": 2.44, "emission_width_at_300_K_eV": 0.96}}}, "DD-RSH-CAM": {"method": {"name": "DD-RSH-CAM supercell at one k-point, with the atoms relaxed from where r²SCAN left them after a search in PBEsol, and corrected for its size, with r²SCAN's changes of energy in a larger supercell of 117 atoms", "program": "Our DFT code, after the semilocal runs in VASP 6.6.1, with our own scripts for the search, the relaxations and the size correction", "known_error": "As it's run here, against 16 measured levels of s and p elements on a site (13 in Si or Ge), this method was 0.10 eV off on average, or 10% of the gap (42% at worst), and mostly too high, where guessing mid-gap is 31% off. That passed our mark. It gave no value for 2 more. The tests of the method as it's run here weren't blind: the calculation, and our rules for which values count, were refined after results on those cases had been seen, though nothing was fitted to them."}, "values": {"host_band_gap_eV": 13.34, "stable_charges": null, "transition_levels": [{"charges": "+6/+4", "above_valence_band_eV": null, "below_conduction_band_eV": null}, {"charges": "+4/+3", "above_valence_band_eV": 6.58, "below_conduction_band_eV": 6.76}, {"charges": "+3/+2", "above_valence_band_eV": 6.71, "below_conduction_band_eV": 6.63}, {"charges": "+2/0", "above_valence_band_eV": 8.07, "below_conduction_band_eV": 5.27}, {"charges": "0/-1", "above_valence_band_eV": 8.83, "below_conduction_band_eV": 4.52}, {"charges": "-1/-2", "above_valence_band_eV": 9.87, "below_conduction_band_eV": 3.47}], "capture_of_a_carrier": {"charge_before": 2, "captures": "hole", "zero_phonon_line_eV": 6.71, "relaxation_energy_eV": 1.81, "mean_phonon_energy_meV": 49, "huang_rhys_factor": 37.0, "classical_barrier_to_nonradiative_capture_eV": 3.33, "emission_peak_if_radiative_eV": 4.9, "emission_width_at_300_K_eV": 0.81}}}}, "agreement": "This defect has no settled list of stable charges in HSE06 or DD-RSH-CAM, so the functionals aren't compared on those, or on whether it has donor or acceptor levels. Of the levels that can be compared, (+4/+3) differs most: r²SCAN, HSE06 and DD-RSH-CAM put it 38%, 40% and 49% of the way up their gaps, and differ by 11% of the gap. Levels that aren't settled in HSE06 and DD-RSH-CAM are left out of this comparison, and may differ more. These results aren't independent: the hybrids start from r²SCAN's structures and spins, or from each other's, and try no other charge, and r²SCAN takes HSE06's band edges.", "formation_energy_from_the_elements_in_mid_gap": {"about": "The guest comes from its element at 0 K, and any atom that it replaces returns to its own, so no compound limits their chemical potentials. The Fermi level is in the middle of HSE06's gap, and each method has its own lowest charge there. The elements have r²SCAN's structures and magnetic orders in each method, but for weak moments and moves worth under 0.05 eV, and any change that r²SCAN found in a larger supercell is added in each. Unless it's noted otherwise, the r²SCAN and rev-vdW-DF2 values are VASP's, shifted by our DFT code's difference from it on single points in r²SCAN. The HSE06 value comes from the same code and supercells as its levels, with no dispersion forces. The rev-vdW-DF2 value comes from single points in VASP on r²SCAN's structures and spins, at each charge within 0.5 eV of the lowest in r²SCAN. HSE06's and rev-vdW-DF2's formation energies haven't been checked against measurements. The shift of VASP's values is 0.22 eV downwards.", "r²SCAN": {"program": "VASP, shifted towards our DFT code", "charge": 2, "energy_eV": 9.86}, "HSE06": {"no_value": "It isn't settled in this method."}, "rev-vdW-DF2": {"program": "VASP, shifted towards our DFT code", "charge": 2, "energy_eV": 9.51}, "agreement": {"on_the_sign": "they agree", "spread_eV": 0.35, "spread_as_percent_of_the_mean_size": 4}}, "explaining_quantities": {"about": "These are for the first supercell, and the charges that came out stable, except those whose energy is only an estimate. Each functional relaxes from the last one's structure, and stops once it's predicted to gain under 8 meV more (16 in r²SCAN, after its first step), so distances may be a few hundredths of an Å off its own minimum, or still the last one's. One k-point can split bonds that should be equal, by as much as 6% for a soft centre in a narrow gap, and so a splitting of that size doesn't show a real distortion. A guest's move off its site may be false too. Orbitals are Kohn–Sham ones at the supercell's one k-point, which misses the band edges, and count from that functional's own valence-band top with no correction for the cell's charge, so they aren't transition levels. The nearest atoms needn't all be bonded.", "host_band_edges_on_r²SCAN's_structure_with_the_mean_potentials_aligned": {"r²SCAN": {"valence_band_top_eV": 0.0, "conduction_band_bottom_eV": 8.04}, "HSE06": {"valence_band_top_eV": -1.04, "conduction_band_bottom_eV": 8.41}}, "host_static_permittivity_in_r²SCAN_principal_values": [7.2, 7.2, 7.2], "r²SCAN": {"moments_and_shares": "within VASP's atomic spheres", "nearest_atoms_of_the_replaced_atom_Å": {"Ca": [2.35, 2.35, 2.35, 2.35], "F": [2.72, 2.72, 2.72, 2.72, 2.72, 2.72]}, "by_charge": {"+4": {"nearest_atoms_Å": {"F": [1.87, 1.89, 1.89, 1.98, 2.62, 2.74, 2.75, 2.78], "Ca": [3.0, 3.63]}, "guest_off_its_site_Å": 2.12, "largest_move_of_a_host_atom_Å": 2.69, "the_cell's_moment_μB": 0, "highest_filled_orbital": {"eV": 0.34, "percent_on_the_guest": 24}, "lowest_empty_orbital": {"eV": 6.26, "percent_on_the_guest": 56}}, "+3": {"nearest_atoms_Å": {"F": [1.85, 1.97, 1.97, 2.7, 2.92, 2.97, 3.05], "Ca": [3.13, 3.48, 3.48]}, "guest_off_its_site_Å": 1.89, "largest_move_of_a_host_atom_Å": 2.46, "the_cell's_moment_μB": 1, "moment_on_the_guest_μB": 0.41, "highest_filled_orbital": {"eV": 2.62, "percent_on_the_guest": 64}, "lowest_empty_orbital": {"eV": 4.47, "percent_on_the_guest": 69}}, "+2": {"nearest_atoms_Å": {"F": [1.91, 2.03, 2.04, 2.84, 3.16, 3.19, 3.3], "Ca": [2.97, 3.24, 3.24]}, "guest_off_its_site_Å": 1.74, "largest_move_of_a_host_atom_Å": 2.14, "the_cell's_moment_μB": 0, "highest_filled_orbital": {"eV": 3.83, "percent_on_the_guest": 68}, "lowest_empty_orbital": {"eV": 6.53, "percent_on_the_guest": 57}}, "+1": {"nearest_atoms_Å": {"F": [2.1, 2.1, 2.56, 2.72, 2.99, 3.0], "Ca": [2.66, 2.83, 2.84, 3.16]}, "guest_off_its_site_Å": 1.57, "largest_move_of_a_host_atom_Å": 0.67, "the_cell's_moment_μB": 1, "moment_on_the_guest_μB": 0.41, "highest_filled_orbital": {"eV": 3.76, "percent_on_the_guest": 69}, "lowest_empty_orbital": {"eV": 5.21, "percent_on_the_guest": 59}}, "0": {"nearest_atoms_Å": {"F": [2.15, 2.17, 3.13, 3.13, 3.23], "Ca": [2.61, 2.9, 2.9, 3.09, 3.1]}, "guest_off_its_site_Å": 1.68, "largest_move_of_a_host_atom_Å": 1.1, "the_cell's_moment_μB": 0, "highest_filled_orbital": {"eV": 3.98, "percent_on_the_guest": 67}, "lowest_empty_orbital": {"eV": 6.76, "percent_on_the_guest": 50}}, "-1": {"nearest_atoms_Å": {"Ca": [2.56, 2.61, 2.69, 2.79], "F": [2.85, 2.95, 3.09, 3.14, 3.27, 3.28]}, "guest_off_its_site_Å": 0.48, "largest_move_of_a_host_atom_Å": 1.31, "the_cell's_moment_μB": 1, "moment_on_the_guest_μB": 0.39, "highest_filled_orbital": {"eV": 4.7, "percent_on_the_guest": 68}, "lowest_empty_orbital": {"eV": 5.62, "percent_on_the_guest": 64}}, "-2": {"nearest_atoms_Å": {"Ca": [2.59, 2.61, 2.69, 3.03, 3.38], "F": [3.21, 3.21, 3.29, 3.3, 3.36]}, "guest_off_its_site_Å": 0.9, "largest_move_of_a_host_atom_Å": 1.87, "the_cell's_moment_μB": 0, "highest_filled_orbital": {"eV": 4.86, "percent_on_the_guest": 67}, "lowest_empty_orbital": {"eV": 8.39, "percent_on_the_guest": 5}}}}, "HSE06": {"moments_and_shares": "Hirshfeld's and Voronoi's, in our DFT code", "nearest_atoms_of_the_replaced_atom_Å": {"Ca": [2.35, 2.35, 2.35, 2.35], "F": [2.72, 2.72, 2.72, 2.72, 2.72, 2.72]}, "by_charge": {"+6": {"is_settled": false, "nearest_atoms_Å": {"F": [1.72, 1.72, 1.73, 1.73, 1.73, 1.73], "Ca": [3.01, 3.01, 3.01, 3.02]}, "guest_off_its_site_Å": 0.0, "largest_move_of_a_host_atom_Å": 1.0, "the_cell's_moment_μB": 0, "highest_filled_orbital": {"eV": -0.14, "percent_on_the_guest": 0}, "lowest_empty_orbital": {"eV": 5.9, "percent_on_the_guest": 32}}, "+4": {"is_settled": false, "nearest_atoms_Å": {"F": [1.85, 1.87, 1.88, 1.96, 2.66, 2.79, 2.8, 2.81], "Ca": [3.03, 3.61]}, "guest_off_its_site_Å": 2.09, "largest_move_of_a_host_atom_Å": 2.67, "the_cell's_moment_μB": 0, "highest_filled_orbital": {"eV": 0.69, "percent_on_the_guest": 30}, "lowest_empty_orbital": {"eV": 7.91, "percent_on_the_guest": 42}}, "+3": {"is_settled": false, "nearest_atoms_Å": {"F": [1.82, 1.96, 1.96, 2.74, 2.94, 2.98, 3.05], "Ca": [3.13, 3.49, 3.49]}, "guest_off_its_site_Å": 1.9, "largest_move_of_a_host_atom_Å": 2.45, "the_cell's_moment_μB": 1, "moment_on_the_guest_μB": 0.66, "highest_filled_orbital": {"eV": 3.25, "percent_on_the_guest": 63}, "lowest_empty_orbital": {"eV": 5.98, "percent_on_the_guest": 61}}, "+2": {"is_settled": false, "nearest_atoms_Å": {"F": [1.89, 2.03, 2.04, 2.87, 3.19, 3.22, 3.33], "Ca": [2.97, 3.22, 3.22]}, "guest_off_its_site_Å": 1.72, "largest_move_of_a_host_atom_Å": 2.09, "the_cell's_moment_μB": 0, "highest_filled_orbital": {"eV": 4.41, "percent_on_the_guest": 64}, "lowest_empty_orbital": {"eV": 8.13, "percent_on_the_guest": 46}}, "+1": {"is_settled": false, "nearest_atoms_Å": {"F": [2.09, 2.1, 2.54, 2.75, 3.02, 3.02], "Ca": [2.64, 2.86, 2.86, 3.16]}, "guest_off_its_site_Å": 1.57, "largest_move_of_a_host_atom_Å": 0.69, "the_cell's_moment_μB": 1, "moment_on_the_guest_μB": 0.61, "highest_filled_orbital": {"eV": 4.43, "percent_on_the_guest": 64}, "lowest_empty_orbital": {"eV": 6.63, "percent_on_the_guest": 55}}, "0": {"is_settled": false, "nearest_atoms_Å": {"F": [2.15, 2.17, 3.09, 3.11, 3.21], "Ca": [2.65, 2.89, 2.91, 3.06, 3.07]}, "guest_off_its_site_Å": 1.7, "largest_move_of_a_host_atom_Å": 1.07, "the_cell's_moment_μB": 0, "highest_filled_orbital": {"eV": 4.7, "percent_on_the_guest": 63}, "lowest_empty_orbital": {"eV": 8.4, "percent_on_the_guest": 43}}, "-1": {"is_settled": false, "nearest_atoms_Å": {"Ca": [2.6, 2.62, 2.7, 2.78], "F": [2.86, 2.94, 3.11, 3.13, 3.27, 3.27]}, "guest_off_its_site_Å": 0.46, "largest_move_of_a_host_atom_Å": 1.29, "the_cell's_moment_μB": 1, "moment_on_the_guest_μB": 0.65, "highest_filled_orbital": {"eV": 5.42, "percent_on_the_guest": 64}, "lowest_empty_orbital": {"eV": 7.13, "percent_on_the_guest": 60}}, "-2": {"is_settled": false, "nearest_atoms_Å": {"Ca": [2.59, 2.61, 2.7, 3.02, 3.35], "F": [3.18, 3.22, 3.31, 3.31, 3.37]}, "guest_off_its_site_Å": 0.91, "largest_move_of_a_host_atom_Å": 1.8, "the_cell's_moment_μB": 0, "highest_filled_orbital": {"eV": 5.59, "percent_on_the_guest": 62}, "lowest_empty_orbital": {"eV": 9.86, "percent_on_the_guest": 4}}}}, "DD-RSH-CAM": {"moments_and_shares": "Hirshfeld's and Voronoi's, in our DFT code", "nearest_atoms_of_the_replaced_atom_Å": {"Ca": [2.35, 2.35, 2.35, 2.35], "F": [2.72, 2.72, 2.72, 2.72, 2.72, 2.72]}, "by_charge": {"+6": {"is_settled": false, "nearest_atoms_Å": {"F": [1.68, 1.68, 1.69, 1.69, 1.69, 1.69], "Ca": [3.0, 3.0, 3.0, 3.01]}, "guest_off_its_site_Å": 0.0, "largest_move_of_a_host_atom_Å": 1.04, "the_cell's_moment_μB": 0, "highest_filled_orbital": {"eV": -0.32, "percent_on_the_guest": 0}, "lowest_empty_orbital": {"eV": 11.25, "percent_on_the_guest": 29}}, "+4": {"is_settled": false, "nearest_atoms_Å": {"F": [1.78, 1.8, 1.84, 1.9, 2.74, 2.87, 2.87, 2.89], "Ca": [3.03, 3.59]}, "guest_off_its_site_Å": 2.06, "largest_move_of_a_host_atom_Å": 2.68, "the_cell's_moment_μB": 0, "highest_filled_orbital": {"eV": 1.68, "percent_on_the_guest": 44}, "lowest_empty_orbital": {"eV": 12.73, "percent_on_the_guest": 24}}, "+3": {"is_settled": false, "nearest_atoms_Å": {"F": [1.77, 1.92, 1.92, 2.89, 3.02, 3.05, 3.11], "Ca": [3.19, 3.46, 3.47]}, "guest_off_its_site_Å": 1.88, "largest_move_of_a_host_atom_Å": 2.45, "the_cell's_moment_μB": 1, "moment_on_the_guest_μB": 0.68, "highest_filled_orbital": {"eV": 4.33, "percent_on_the_guest": 66}, "lowest_empty_orbital": {"eV": 9.96, "percent_on_the_guest": 62}}, "+2": {"is_settled": false, "nearest_atoms_Å": {"F": [1.83, 2.01, 2.02, 2.96, 3.24, 3.26, 3.37], "Ca": [2.99, 3.2, 3.21]}, "guest_off_its_site_Å": 1.71, "largest_move_of_a_host_atom_Å": 2.07, "the_cell's_moment_μB": 0, "highest_filled_orbital": {"eV": 5.83, "percent_on_the_guest": 66}, "lowest_empty_orbital": {"eV": 12.36, "percent_on_the_guest": 42}}, "0": {"is_settled": false, "nearest_atoms_Å": {"F": [2.14, 2.17, 3.12, 3.15, 3.24], "Ca": [2.64, 2.93, 2.94, 3.07, 3.08]}, "guest_off_its_site_Å": 1.7, "largest_move_of_a_host_atom_Å": 1.11, "the_cell's_moment_μB": 0, "highest_filled_orbital": {"eV": 6.15, "percent_on_the_guest": 66}, "lowest_empty_orbital": {"eV": 12.47, "percent_on_the_guest": 41}}, "-1": {"is_settled": false, "nearest_atoms_Å": {"Ca": [2.64, 2.65, 2.7, 2.81], "F": [2.9, 2.97, 3.17, 3.18, 3.27, 3.3]}, "guest_off_its_site_Å": 0.44, "largest_move_of_a_host_atom_Å": 1.28, "the_cell's_moment_μB": 1, "moment_on_the_guest_μB": 0.67, "highest_filled_orbital": {"eV": 6.94, "percent_on_the_guest": 67}, "lowest_empty_orbital": {"eV": 11.17, "percent_on_the_guest": 59}}, "-2": {"is_settled": false, "nearest_atoms_Å": {"Ca": [2.62, 2.62, 2.72, 3.06, 3.37], "F": [3.22, 3.28, 3.33, 3.34, 3.38]}, "guest_off_its_site_Å": 0.9, "largest_move_of_a_host_atom_Å": 1.75, "the_cell's_moment_μB": 0, "highest_filled_orbital": {"eV": 7.21, "percent_on_the_guest": 64}, "lowest_empty_orbital": {"eV": 13.79, "percent_on_the_guest": 4}}}}}, "structure": {"host": {"relaxed_in": "r²SCAN", "relaxed_by": "our DFT code", "cell": {"a": 5.438}, "sites": [["Ca", "4a", 0, 0, 0], ["F", "8c", 0.25, 0.25, 0.25]], "starting_structure": "a measured one from the Crystallography Open Database"}, "defect_in_r²SCAN": {"supercell_vectors_Å": [[-2.719, 5.438, 8.157], [8.157, 5.438, 2.719], [-8.157, 5.438, -2.719]], "the_16_nearest_atoms_from_the_guest_by_charge_Å": {"+4": [["F", -1.22, 0.89, 1.11], ["F", 1.16, 0.84, 1.24], ["F", 1.19, 0.95, -1.13], ["F", -1.19, 0.83, -1.34], ["F", 1.35, -1.81, -1.33], ["F", 1.35, -1.88, 1.46], ["F", -1.42, -1.94, -1.32], ["F", -1.42, -1.9, 1.45], ["Ca", 0.0, -3.0, 0.05], ["Ca", 0.04, 2.49, -2.64], ["Ca", 2.8, 2.36, 0.07], ["Ca", 0.01, 2.36, 2.82], ["Ca", -2.83, 2.36, 0.06], ["Ca", 2.7, -0.43, -2.66], ["Ca", -2.79, -0.57, -2.58], ["Ca", 2.69, -0.5, 2.83]], "+3": [["F", 1.2, 0.71, 1.21], ["F", -1.24, 0.64, 1.39], ["F", 1.41, 0.62, -1.23], ["F", -1.24, -2.01, -1.32], ["F", -1.32, -2.14, 1.48], ["F", 1.58, -2.17, -1.28], ["F", 1.53, -2.14, 1.54], ["Ca", 0.13, -3.13, 0.1], ["Ca", 0.15, 2.17, -2.72], ["Ca", -2.71, 2.18, 0.22], ["Ca", 2.89, 2.12, 0.06], ["Ca", 0.13, 2.15, 2.91], ["F", -1.25, 3.25, -1.24], ["Ca", -2.65, -0.78, -2.72], ["F", 1.49, 3.38, -1.28], ["F", -1.26, 3.4, 1.51]], "+2": [["F", 1.26, 0.68, 1.26], ["F", -1.21, 0.48, 1.56], ["F", 1.58, 0.47, -1.21], ["F", -1.25, -2.19, -1.31], ["Ca", 0.2, -2.95, 0.18], ["F", -1.33, -2.35, 1.65], ["F", 1.71, -2.36, -1.29], ["Ca", 0.21, 1.99, -2.55], ["Ca", -2.54, 2.0, 0.26], ["F", 1.66, -2.31, 1.67], ["Ca", 2.93, 1.95, 0.13], ["Ca", 0.19, 1.98, 2.94], ["F", -1.18, 3.28, -1.19], ["F", 1.56, 3.27, -1.18], ["F", -1.16, 3.28, 1.57], ["Ca", -2.58, -0.92, -2.66]], "+1": [["F", 1.67, -0.5, -1.17], ["F", -1.2, -0.42, 1.68], ["F", 1.69, -0.88, 1.72], ["Ca", 0.52, -2.57, 0.44], ["F", -1.13, 2.19, -1.16], ["Ca", -2.62, 0.99, 0.38], ["Ca", 0.38, 0.99, -2.63], ["F", 1.71, 2.18, -1.13], ["F", -1.11, 2.22, 1.69], ["Ca", 3.04, 0.8, 0.35], ["Ca", 0.35, 0.81, 3.03], ["F", 1.75, 2.11, 1.73], ["Ca", 0.33, 3.45, 0.3], ["F", -0.99, -3.34, -1.04], ["F", -3.56, -0.56, -1.04], ["F", -1.02, -0.54, -3.61]], "0": [["F", -1.4, -0.06, 1.64], ["F", 1.65, -0.14, -1.4], ["Ca", 0.21, -2.6, 0.13], ["Ca", -2.59, 1.28, 0.2], ["Ca", 0.21, 1.25, -2.61], ["Ca", 0.26, 1.18, 2.84], ["Ca", 2.87, 1.15, 0.21], ["F", 2.21, 0.35, 2.18], ["F", -1.24, 2.56, -1.3], ["F", 1.57, 2.54, -1.23], ["F", -1.21, 2.59, 1.53], ["F", 1.55, 2.7, 1.52], ["F", -1.26, -3.15, -1.34], ["F", -1.28, -3.08, 1.61], ["F", 1.71, -3.11, -1.32], ["F", 1.67, -3.01, 1.66]], "-1": [["Ca", 1.48, -1.83, 1.0], ["Ca", -1.88, 1.39, 1.14], ["Ca", 1.13, 1.41, -1.99], ["Ca", -1.58, -1.48, -1.77], ["F", -0.14, 2.78, -0.58], ["F", -0.13, -2.92, -0.41], ["F", 3.04, -0.59, -0.03], ["F", -3.11, -0.16, -0.4], ["F", -0.97, 0.63, 3.06], ["F", -0.22, -0.05, -3.27], ["F", 2.37, -0.24, 2.47], ["F", 2.56, 2.48, -0.49], ["F", -0.13, -2.74, 2.33], ["F", -0.29, 2.84, 2.21], ["F", -3.18, -0.14, 2.28], ["F", 2.52, -0.08, -3.03]], "-2": [["Ca", 1.19, -2.19, 0.71], ["Ca", -2.21, 1.03, 0.92], ["Ca", 0.86, 1.16, -2.27], ["Ca", -1.69, -1.69, -1.86], ["F", 2.15, -0.48, 2.33], ["F", -0.03, 2.93, -1.31], ["F", -0.6, 2.63, 1.89], ["F", -0.37, -3.21, -0.69], ["F", 2.47, 2.13, -0.82], ["Ca", 0.66, 0.99, 3.17], ["F", -3.31, -0.41, -0.62], ["F", 3.18, -1.35, 0.17], ["F", -0.46, -0.35, -3.45], ["F", -1.6, 0.64, 3.08], ["Ca", 3.53, 0.83, 0.7], ["F", -0.4, -3.06, 2.08]]}}}, "notes": {"on all the methods": ["Charges from +6 to −2 were calculated, in a supercell of 60 atoms whose images lie 10.2 Å apart. There, at one mean-value k-point, away from Γ, VASP relaxed 184 defect structures with PBEsol, and then, with r²SCAN, the best at each charge that the defect held. A relaxation stops, often at its first step in the second functional, once it is predicted to gain under 4 meV more in the first or 8 meV in the second (16 after its first step), and that gain is counted. One that runs out of steps may have up to 50 meV left. The size correction (after Kumagai and Oba) uses a static permittivity of 7.2. Of the structures in PBEsol, 108 began from random distortions, at charges of +6, +5, +4, +3, +2, +1, 0, −1 and −2, and two of these came to no usable end. Where PBEsol left other forms near the best there, the lowest few were relaxed in r²SCAN too. Last, 23 in PBEsol began from the best structure of a nearby charge, which led to a lower state at a charge of +4, +3 and 0. That stage, with its finds carried to nearby charges, lowered the first supercell's own state by 0.74 eV at +4, 0.62 eV at +3, 0.36 eV at +2 and 0.10 eV at 0. Since the first supercell's size can decide between close structures, seven more of them, at charges of +6, 0 and −2, were relaxed in r²SCAN in a larger one too. No clearly lower state came of that.", "Only the nearest neighbours are listed, so longer bonds may be left out.", "Every value leaves out spin–orbit coupling, which in r²SCAN hardly changes the host's gap.", "The host was relaxed with its symmetry kept. On a coarser k-mesh that both codes took, VASP's gap with the supercell's PAW files differs from our DFT code's in HSE06 by −0.006 eV (−0.1%), and in DD-RSH-CAM by −0.030 eV (−0.2%).", "DD-RSH-CAM's share of exact exchange comes from the electronic permittivity in r²SCAN, and wasn't made self-consistent. Fitted to the screening in the random-phase approximation on r²SCAN's bands, its inverse range is 1.51 Å⁻¹.", "The search can still miss a lower structure. In 91 settled defects of a random sample, twelve further random starting structures at each charge that they held lowered the least energy at some Fermi level by over 0.1 eV in 11, in r²SCAN's first supercell. The median of those falls was 0.4 eV (17% of the gap), and the largest 1.9 eV. Counting unstable charges too, 27 of 424 states fell by over 0.1 eV. This record's values include no such further random structures.", "At a charge of +2 and 0, the search's last stage replaced its earlier state, for a gain of under 0.5 eV. That earlier state could still be the lower in a larger supercell or a hybrid.", "To scale any error here, 0.1 eV is 1.1% of this crystal's gap in HSE06. The tests and other runs of ours that the methods' notes cite mostly used earlier builds of the programs."], "on r²SCAN": ["Aligned by the mean electrostatic potential, HSE06's valence-band top lies 1.04 eV below r²SCAN's, and its conduction-band bottom 0.37 eV above r²SCAN's, whose gap is 8.04 eV with the supercell's settings. Unless it is said below, a deep level stays put while those edges move, so its depth changes by that edge's shift.", "With r²SCAN, VASP also relaxed the states that are stable or nearly so in a larger supercell, of 117 atoms whose images lie 12.8 Å apart, and corrected them likewise. That changed their energies by +0.78 eV at +6, +0.38 eV at +5, +0.20 eV at +4, +0.02 eV at +3, +0.04 eV at +2, −0.04 eV at +1, +0.02 eV at 0, +0.05 eV at −1 and +0.19 eV at −2. The results include those changes, while the structures and the relaxation that follows a capture are the first cell's. Any other charge takes the change of the nearest one that was repeated. Counting from the valence-band top, the first cell alone gave (+4/+3) at 3.76 eV; (+3/+2) at 3.87 eV; (+2/+1) at 5.14 eV; (+1/0) at 5.40 eV; (0/−1) at 5.98 eV; (−1/−2) at 6.79 eV. A still larger cell might move (+4/+3) and (−1/−2) by up to as much again, either way.", "At a charge of −2, it has 4 Ca at 2.59 to 3.03 Å, where F had 4 Ca at 2.35 Å and 6 F at 2.72 Å (of which 6 F are now 3.21 to 3.53 Å away), and lies 0.9 Å off the site, and 2 F atoms have moved 1.6 to 1.9 Å away from the defect's site. At a charge of −1, with one unpaired electron and 72% of the atoms' spin on one As, it has 4 Ca at 2.56 to 2.79 Å and 3 F at 2.85 to 3.09 Å, where F had 4 Ca at 2.35 Å and 6 F at 2.72 Å (of which 3 F are now 3.14 to 3.28 Å away), and lies 0.5 Å off the site, and one F atom has moved 1.3 Å away from the defect's site. At a charge of 0, it has 2 F at 2.16 Å and 1 Ca at 2.61 Å, where F had 4 Ca at 2.35 Å and 6 F at 2.72 Å (of which 3 Ca are now 2.90 to 3.97 Å away and 4 F are now 3.13 to 3.94 Å away), and lies 1.7 Å off the site, and one F atom has moved 1.1 Å away from the defect's site. At a charge of +1, with one unpaired electron and 64% of the atoms' spin on one As, it has 4 F at 2.10 to 2.72 Å, where F had 4 Ca at 2.35 Å and 6 F at 2.72 Å (of which 4 Ca are now 2.66 to 3.93 Å away and 3 F are now 3.63 to 3.79 Å away), and lies 1.6 Å off the site. At a charge of +2, it has 4 F at 1.91 to 2.84 Å, where F had 4 Ca at 2.35 Å and 6 F at 2.72 Å (of which 4 Ca are now 2.97 to 3.82 Å away and 3 F are now 3.68 to 3.92 Å away), and lies 1.7 Å off the site, and one Ca atom has moved 2.1 Å away from the defect's site.", "At a charge of +1 the defect can capture a hole from the valence-band top, which frees 5.07 eV. The atoms then move, by 14.4 amu^½ Å in mass-weighted distance, and give 2.65 eV to phonons, so the emission peaks at 2.42 eV. Of that relaxation, 0.93 eV is the correction for the cell's size, mostly for the ions' polarisation beyond it. The motion and its forces are only those within the cell. By the forces that set off that motion, the phonons' mean energy is 36 meV. That makes the band 0.73 eV wide at half its height in the cold, and 0.94 eV at 300 K. The two states' parabolas cross 0.55 eV up, which is the classical barrier to capture without light. Any error in HSE06's gap passes into these energies. Stiff modes rule the phonons' mean energy, and far softer ones the atoms' motion, so that Huang–Rhys factor can't be trusted. The hole is taken from its band's edge, though by this method it first traps itself in this crystal, by 1.76 eV, which would lower the zero-phonon line by as much. In our tests of an earlier version of this method in GaN, emission peaks were 0.15 to 0.9 eV too low, or 4 to 26% of its gap.", "At a charge of +6 the search's last stage found a form 2.0 eV lower in PBEsol. It isn't counted, since it moved atoms too far out for this cell, may have distorted the crystal as a whole, or didn't settle in r²SCAN, so such a state isn't ruled out, and the energy and levels at that charge may be off by as much. At a charge of +5 the search's last stage found a form 0.9 eV lower in PBEsol. It isn't counted, since it moved atoms too far out for this cell, may have distorted the crystal as a whole, or didn't settle in r²SCAN, so such a state isn't ruled out, and the energy and levels at that charge may be off by as much.", "At a charge of +6 a lower form was found that couldn't be counted, and it may be stable.", "These numbers aren't settled, and are only for information. With the Fermi level at the valence-band top, the formation energy came out at −11.07 eV at a charge of +6 and −11.12 eV at +5.", "F₂ is taken as no richer than at 1000 K and 1 bar, and all else is at 0 K. With the Fermi level less than 3.03 eV above the valence-band top, or less than 0.04 eV below the conduction-band bottom, its energy is below zero, so it would form until it had pushed the Fermi level back.", "The size correction reaches 4.2 eV in the first supercell, so the energy at a charge of +4 and +3 is less sure. Its structure at a charge of +4 and +3 isn't described here, and may differ by bonds that are broken or made. HSE06 often makes so wide a gap too narrow, by a few tenths of an eV or, in the widest, by over 2 eV, so levels may lie further from one edge or both than is given, and one just inside the true gap may be missed. The edges' error also passes into the formation energies of charged states, and of those with a shallow or localised carrier.", "The chemical potentials rest on energies at 0 K in r²SCAN, by our DFT code, of the elements, the host and any competing phases, each relaxed within its symmetry and searched for lower magnetic states in small cells. Those phases were picked from lists of known and predicted crystals by earlier calculations and learned potentials' estimates, so one may have been missed. Unmeasured cells that seem to be only the host with a little of the guest weren't counted.", "No stable state was found at +6, but the search can miss the new bonds by which this As would give up its last two electrons. So a level may be missing, and the formation energy too high."], "on HSE06": ["Our DFT code then relaxed the perfect cell and nine of the defect's structures in HSE06, on the same lattice. The perfect cell's atoms hardly moved. The valence-band top is the perfect cell's highest level, moved by HSE06's step from its k-point to the true top, and the gap of 9.4 eV is HSE06's by our DFT code.", "This hybrid lacks a form that a semilocal search found. At a charge of +6 a lower form was found that couldn't be counted, so its energy and levels aren't settled. At a charge of +5 a lower form was found that couldn't be counted, so its energy and levels aren't settled.", "At each structure's end our DFT code searched for a lower electronic state, with the net spin free. The atoms were held in that search, so it can miss a state that is lower only once they have moved. For the states that count it found none more than 0.03 eV lower.", "With r²SCAN, VASP also relaxed the states that are stable or nearly so in a larger supercell, of 117 atoms whose images lie 12.8 Å apart, and corrected them likewise. That changed their energies by +0.78 eV at +6, +0.38 eV at +5, +0.20 eV at +4, +0.02 eV at +3, +0.04 eV at +2, −0.04 eV at +1, +0.02 eV at 0, +0.05 eV at −1 and +0.19 eV at −2. HSE06 wasn't run in that cell, and its energies at those charges are given the same changes. A still larger cell might move a level by up to as much again, either way. Any other charge takes the change of the nearest one that was repeated.", "As the Fermi level rises through the gap, the defect's charge seems to go from +6 to +4, then +3, then +2, then +1, then 0, then −1, then −2. (+6/+4) isn't settled, and came out 0.02 eV above the valence-band top and 9.43 eV below the conduction-band bottom. It takes more than one electron at once (negative U), and there the charge +5 lies 0.62 eV higher. (+4/+3) lies 3.76 eV above the valence-band top and 5.68 eV below the conduction-band bottom. (+3/+2) lies 3.97 eV above the valence-band top and 5.47 eV below the conduction-band bottom. (+2/+1) lies 5.23 eV above the valence-band top and 4.22 eV below the conduction-band bottom. (+1/0) lies 5.44 eV above the valence-band top and 4.01 eV below the conduction-band bottom. (0/−1) lies 6.12 eV above the valence-band top and 3.32 eV below the conduction-band bottom. (−1/−2) lies 7.05 eV above the valence-band top and 2.39 eV below the conduction-band bottom.", "Counting from the valence-band top, the study from r²SCAN's energies, in the same gap, has (+4/+3) at 3.58 eV; (+3/+2) at 3.89 eV; (+2/+1) at 5.07 eV; (+1/0) at 5.46 eV; (0/−1) at 6.01 eV; (−1/−2) at 6.93 eV.", "At a charge of −2, it has 4 Ca at 2.59 to 3.02 Å, where F had 4 Ca at 2.35 Å and 6 F at 2.72 Å (of which 6 F are now 3.18 to 3.51 Å away), and lies 0.9 Å off the site, and 2 F atoms have moved 1.5 to 1.8 Å away from the defect's site. At a charge of −1, with one unpaired electron and 65% of the atoms' spin on one As, it has 4 Ca at 2.60 to 2.78 Å and 4 F at 2.86 to 3.13 Å, where F had 4 Ca at 2.35 Å and 6 F at 2.72 Å (of which 2 F are now 3.27 Å away), and lies 0.5 Å off the site, and one F atom has moved 1.3 Å away from the defect's site. At a charge of 0, it has 2 F at 2.16 Å, where F had 4 Ca at 2.35 Å and 6 F at 2.72 Å (of which 4 Ca are now 2.65 to 4.01 Å away and 4 F are now 3.11 to 3.93 Å away), and lies 1.7 Å off the site, and one F atom has moved 1.1 Å away from the defect's site. At a charge of +1, with one unpaired electron and 61% of the atoms' spin on one As, it has 4 F at 2.09 to 2.75 Å, where F had 4 Ca at 2.35 Å and 6 F at 2.72 Å (of which 4 Ca are now 2.64 to 3.94 Å away and 3 F are now 3.62 to 3.78 Å away), and lies 1.6 Å off the site. At a charge of +2, it has 4 F at 1.89 to 2.87 Å, where F had 4 Ca at 2.35 Å and 6 F at 2.72 Å (of which 4 Ca are now 2.97 to 3.82 Å away and 3 F are now 3.64 to 3.88 Å away), and lies 1.7 Å off the site, and one Ca atom has moved 2.1 Å away from the defect's site.", "The defect's own relaxation in HSE06 gained 0.05 eV at +6, 0.07 eV at +5, 0.03 eV at +4, 0.02 eV at +3, 0.03 eV at +2, 0.02 eV at +1, 0.01 eV at 0, 0.03 eV at −1 and 0.04 eV at −2.", "At a charge of +1 the defect can capture a hole from the valence-band top, which frees 5.23 eV. The atoms then move, by 13.8 amu^½ Å in mass-weighted distance, and give 2.78 eV to phonons, so the emission peaks at 2.44 eV. Of that relaxation, 0.93 eV is the correction for the cell's size, mostly for the ions' polarisation beyond it. The motion and its forces are only those within the cell. By the forces that set off that motion, the phonons' mean energy is 37 meV. That makes the band 0.75 eV wide at half its height in the cold, and 0.96 eV at 300 K. The two states' parabolas cross 0.54 eV up, which is the classical barrier to capture without light. Any error in HSE06's gap passes into these energies. Stiff modes rule the phonons' mean energy, and far softer ones the atoms' motion, so that Huang–Rhys factor can't be trusted. This hybrid's light, as it's calculated here, wasn't checked against measurement.", "At a charge of +6 the search's last stage found a form 2.0 eV lower in PBEsol. It isn't counted, since it moved atoms too far out for this cell, may have distorted the crystal as a whole, or didn't settle in r²SCAN, so such a state isn't ruled out, and the energy and levels at that charge may be off by as much. At a charge of +5 the search's last stage found a form 0.9 eV lower in PBEsol. It isn't counted, since it moved atoms too far out for this cell, may have distorted the crystal as a whole, or didn't settle in r²SCAN, so such a state isn't ruled out, and the energy and levels at that charge may be off by as much. That near the valence-band top, and at so high a charge, (+6/+4) may not lie in the gap at all, given the error of the correction for the cell's size. At a charge of +6 the correction for the cell's size is 8.5 eV. It takes the charge as a point, and hasn't been tested here at so high a charge, so what rests on that state is less sure than usual.", "The charges +3 and +1 are stable by 0.11 eV at most, which is within this method's error, so they may not all be stable. HSE06 often makes so wide a gap too narrow, by a few tenths of an eV or, in the widest, by over 2 eV, so levels may lie further from one edge or both than is given, and one just inside the true gap may be missed."], "on DD-RSH-CAM": ["Our DFT code then relaxed the perfect cell and nine of the defect's structures in DD-RSH-CAM, on the same lattice. The perfect cell's atoms hardly moved. The valence-band top is the perfect cell's highest level, moved by DD-RSH-CAM's step from its k-point to the true top, and the gap of 13.3 eV is DD-RSH-CAM's by our DFT code. DD-RSH-CAM's share of exact exchange falls from 100% at short range to 46% at long range, which is the inverse of the crystal's electronic permittivity, and is half way between at 0.3 Å.", "This hybrid lacks a form that a semilocal search found. At a charge of +6 a lower form was found that couldn't be counted, so its energy and levels aren't settled. At a charge of +5 a lower form was found that couldn't be counted, so its energy and levels aren't settled.", "At each structure's end our DFT code searched for a lower electronic state, with the net spin free. The atoms were held in that search, so it can miss a state that is lower only once they have moved. For the states that count it found none more than 0.03 eV lower.", "With r²SCAN, VASP also relaxed the states that are stable or nearly so in a larger supercell, of 117 atoms whose images lie 12.8 Å apart, and corrected them likewise. That changed their energies by +0.78 eV at +6, +0.38 eV at +5, +0.20 eV at +4, +0.02 eV at +3, +0.04 eV at +2, −0.04 eV at +1, +0.02 eV at 0, +0.05 eV at −1 and +0.19 eV at −2. DD-RSH-CAM wasn't run in that cell, and its energies at those charges are given the same changes. A still larger cell might move a level by up to as much again, either way. Any other charge takes the change of the nearest one that was repeated.", "As the Fermi level rises through the gap, the defect's charge seems to go from +6 to +4, then +3, then +2, then 0, then −1, then −2. (+6/+4) isn't settled, and came out 2.91 eV above the valence-band top and 10.44 eV below the conduction-band bottom. It takes more than one electron at once (negative U), and there the charge +5 lies 0.65 eV higher. (+4/+3) lies 6.58 eV above the valence-band top and 6.76 eV below the conduction-band bottom. (+3/+2) lies 6.71 eV above the valence-band top and 6.63 eV below the conduction-band bottom. (+2/0) lies 8.07 eV above the valence-band top and 5.27 eV below the conduction-band bottom. It takes more than one electron at once, but there the charge +1 lies 0.04 eV higher, so near that a negative U isn't shown. (0/−1) lies 8.83 eV above the valence-band top and 4.52 eV below the conduction-band bottom. (−1/−2) lies 9.87 eV above the valence-band top and 3.47 eV below the conduction-band bottom.", "Counting from the valence-band top, the study from r²SCAN's energies, in HSE06's gap of 9.4 eV, has (+4/+3) at 3.58 eV; (+3/+2) at 3.89 eV; (+2/+1) at 5.07 eV; (+1/0) at 5.46 eV; (0/−1) at 6.01 eV; (−1/−2) at 6.93 eV. That puts (+4/+3) 5.86 eV, (+3/+2) 5.55 eV, (+2/+1) 4.38 eV, (+1/0) 3.99 eV, (0/−1) 3.44 eV and (−1/−2) 2.51 eV below HSE06's conduction-band bottom.", "At a charge of −2, it has 4 Ca at 2.62 to 3.06 Å, where F had 4 Ca at 2.35 Å and 6 F at 2.72 Å (of which 6 F are now 3.22 to 3.52 Å away), and lies 0.9 Å off the site, and 2 F atoms have moved 1.5 to 1.8 Å away from the defect's site. At a charge of −1, with one unpaired electron and 67% of the atoms' spin on one As, it has 4 Ca at 2.64 to 2.81 Å and 4 F at 2.90 to 3.18 Å, where F had 4 Ca at 2.35 Å and 6 F at 2.72 Å (of which 2 F are now 3.27 to 3.30 Å away), and lies 0.4 Å off the site, and one F atom has moved 1.3 Å away from the defect's site. At a charge of 0, it has 2 F at 2.14 to 2.17 Å, where F had 4 Ca at 2.35 Å and 6 F at 2.72 Å (of which 4 Ca are now 2.64 to 4.01 Å away and 4 F are now 3.15 to 3.95 Å away), and lies 1.7 Å off the site, and one F atom has moved 1.1 Å away from the defect's site. At a charge of +2, it has 3 F at 1.83 to 2.02 Å, where F had 4 Ca at 2.35 Å and 6 F at 2.72 Å (of which 4 Ca are now 2.99 to 3.84 Å away and 4 F are now 2.96 to 3.88 Å away), and lies 1.7 Å off the site, and one Ca atom has moved 2.1 Å away from the defect's site. At a charge of +3, with one unpaired electron and 68% of the atoms' spin on one As, it has 4 F at 1.77 to 2.89 Å, where F had 4 Ca at 2.35 Å and 6 F at 2.72 Å (of which 4 Ca are now 3.19 to 3.91 Å away and 3 F are now 3.62 to 3.98 Å away), and lies 1.9 Å off the site, and one Ca atom has moved 2.4 Å away from the defect's site.", "The defect's own relaxation in DD-RSH-CAM gained 0.40 eV at +6, 0.39 eV at +5, 0.25 eV at +4, 0.14 eV at +3, 0.10 eV at +2, 0.06 eV at +1, 0.04 eV at 0, 0.10 eV at −1 and 0.09 eV at −2.", "At a charge of +2 the defect can capture a hole from the valence-band top, which frees 6.71 eV. The atoms then move, by 3.6 amu^½ Å in mass-weighted distance, and give 1.81 eV to phonons, so the emission peaks at 4.90 eV. Of that relaxation, 0.72 eV is the correction for the cell's size, mostly for the ions' polarisation beyond it. The motion and its forces are only those within the cell. By the forces that set off that motion, the phonons' mean energy is 49 meV, and so the Huang–Rhys factor is 37. That makes the band 0.70 eV wide at half its height in the cold, and 0.81 eV at 300 K. The two states' parabolas cross 3.3 eV up, which is the classical barrier to capture without light. Any error in DD-RSH-CAM's gap passes into these energies. Stiff modes rule the phonons' mean energy, so the Huang–Rhys factor is a lower bound. This hybrid's light, as it's calculated here, wasn't checked against measurement.", "At a charge of +6 the search's last stage found a form 2.0 eV lower in PBEsol. It isn't counted, since it moved atoms too far out for this cell, may have distorted the crystal as a whole, or didn't settle in r²SCAN, so such a state isn't ruled out, and the energy and levels at that charge may be off by as much. At a charge of +5 the search's last stage found a form 0.9 eV lower in PBEsol. It isn't counted, since it moved atoms too far out for this cell, may have distorted the crystal as a whole, or didn't settle in r²SCAN, so such a state isn't ruled out, and the energy and levels at that charge may be off by as much. At a charge of +6 the correction for the cell's size is 9.3 eV. It takes the charge as a point, and hasn't been tested here at so high a charge, so what rests on that state is less sure than usual.", "The charge +3 is stable by only 0.06 eV, which is within this method's error, so it may not be stable at all. In our tests on seven alkali halides, DD-RSH-CAM's gap was within 0.45 eV of the measured one in five, and 0.8 and 1.3 eV too wide in the two fluorides. So this gap may be too wide, and levels may lie nearer one edge or both than is given."]}, "run_times": ["HSE06 single point, with a search for lower states, in our DFT code, 2 runs (60 atoms): 189 to 194 s each on 8 vCPUs (AMD EPYC, Intel Xeon).", "HSE06 relaxation, with a search for lower states, in our DFT code, 10 runs (60 atoms): 82 to 1,244 s each on 8 vCPUs (AMD EPYC, Intel Xeon).", "HSE06 band edges of the host in our DFT code (3 atoms): 7 s on 16 vCPUs (AMD EPYC).", "DD-RSH-CAM single point, with a search for lower states, in our DFT code, 2 runs (60 atoms): 270 to 536 s each on 8 vCPUs (AMD EPYC).", "DD-RSH-CAM relaxation, with a search for lower states, in our DFT code, 10 runs (60 atoms): 139 to 2,098 s each on 8 vCPUs (AMD EPYC, Intel Xeon).", "DD-RSH-CAM band edges of the host in our DFT code (3 atoms): 8 s on 16 vCPUs (AMD EPYC).", "HSE06 single point of a reference in our DFT code, 2 runs (2 atoms): 5 to 57 s each on 8 vCPUs (AMD EPYC).", "r²SCAN single point, with a search for lower states, in our DFT code, 8 runs (60 atoms): 30 to 109 s each on 8 vCPUs (AMD EPYC, Intel Xeon).", "r²SCAN single point of a reference in our DFT code, 2 runs (2 atoms): 5 to 6 s each on 8 vCPUs (AMD EPYC).", "G₀W₀ of the host in our DFT code (3 atoms): 6 s on 16 vCPUs (AMD EPYC).", "G₀W₀ of a doped supercell in our DFT code, 4 runs (60 atoms): 128 to 318 s each on 16 vCPUs (AMD EPYC, Intel Xeon)."]}